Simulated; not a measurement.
{"property": "adsorption energy", "adsorbate": "Mn2(CO)10", "adsorbate_name": "dimanganese decacarbonyl", "adsorbate_formula": "C10Mn2O10", "surface": "bare Cu(111)", "series": ["Adsorption of Mn2(CO)10 on the metals, nitrides and oxides that meet in selective deposition, changing the surface"], "definition": "The energy of the slab with one adsorbate, less those of the relaxed clean slab and the free adsorbate, so that a negative one means binding. It has no zero-point, thermal or spin–orbit term.", "method": "Plane-wave PAW DFT, with a dipole correction and Gaussian smearing of 0.2 eV, extrapolated to none. r²SCAN+rVV10 relaxed the slabs at a cutoff of 570 eV with a shifted 2×2 mesh, and their energies are single points with a shifted 3×3 mesh. rev-vdW-DF2 and vdW-DF2 each relaxed the lowest structure and its references again, with no search of its own (so a looser form may be lower in it) and with the slab scaled to its own lattice, at 510 eV (570 for vdW-DF2). The free adsorbate is in a box, at Γ with 0.01 eV of smearing, relaxed from a conformer that the learned potential OrbMol chose. The DFT code's cutoffs are the middle of a smooth edge, and its single points have its search for lower electronic states. The slab's runs have no spin, and that with the adsorbate was tested for a magnetic state.", "slab": "The slab was cut from the bulk crystal, with 4 atomic layers. The lowest 2 are held at the bulk's places. Its pattern was then repeated in a wider cell. Its cell has 108 Cu, and one adsorbate on one side, which is 0.67 per nm².", "search": "The learned potential PET-MAD with D3 and another learned potential proposed poses from 240 starts and 64 further moves. DFT took a few steps in 12 trials, and went on to relax 5. The search was for the whole molecule, and didn't look for its reactions, whose products may lie much lower. Starts were put in contact, so a barrier may lie between the gas and a structure here.", "known_errors": "Against 16 measured energies of NH₃ and small organic molecules on Cu, Ag, Au and Pt, r²SCAN+rVV10 failed our check. It missed them by 0.22 eV on average (31% of their mean), always binding too strongly, and changes between like cases by 0.22 eV (42%). The other methods' errors in the energies were 11% in rev-vdW-DF2, 34% in vdW-DF2 and 55% in RPBE (4 cases). None of those adsorbates had Mn. Against the RPA on its own structures, on Cu, Ru, Mo and TiN, r²SCAN+rVV10 bound molecules more strongly by 0.42 eV on average (44%, in 38 cases), and atoms and radicals by 0.45 eV (12%, in 17). rev-vdW-DF2 did so by 21% and 13%. In 70 random cases, two searches that were at least as thorough as this one differed by over 0.05 eV in five (by up to 1.2 eV, or about 50%), and in a sixth only one of them found a minimum with the molecule whole. So a lower structure is missed in a few per cent or more. In 25 cases, 1.3 to 2 times the area moved the energy by 0.02 eV on average (1%), and 0.19 at most. On ten metallic faces two more held layers moved CO's and O's energies by 0.06 eV on average (2%), and by 0.13 at most.", "adsorption_energy_eV": {"r²SCAN+rVV10": -0.59, "rev-vdW-DF2": -0.4, "vdW-DF2": -0.43}, "agreement": "The 3 functionals agree on the sign. They span 0.19 eV, or 32% of r²SCAN+rVV10's value.", "lower_product_from_another_start": {"about": "So in r²SCAN+rVV10 the whole adsorbate is at best metastable. The barrier to this wasn't calculated and may be high, and other products may lie lower.", "binding": "It is split into 2 × C5MnO5 (bonded to the surface's Cu). Within the adsorbate 1 Mn–Mn bond opened.", "energy_from_the_same_zero_eV": {"r²SCAN+rVV10": -2.29, "rev-vdW-DF2": -1.62, "vdW-DF2": -0.67}}, "log10_of_the_desorption_rate_per_s": {"about": "Only an estimate, which takes the binding energy for the barrier. Its prefactor of 1e16 per second is assumed, and could be off by two or three powers of ten. Each 0.1 eV of error in the energy is about another, and r²SCAN+rVV10 mostly binds too strongly, so the true rate is probably higher, and may lie outside the range. A reaction may come first.", "150 °C": {"r²SCAN+rVV10": 9, "range_over_the_functionals": [9, 11]}, "300 °C": {"r²SCAN+rVV10": 11, "range_over_the_functionals": [11, 12]}}, "in_r²SCAN+rVV10": {"geometry": {"about": "A bond here is a distance within 0.4 Å of the sum of two covalent radii, or 0.3 Å with H.", "binding": "No atom of it is within bonding distance of the surface, and it has no ordinary hydrogen bond.", "pair_that_comes_nearest_to_a_bond_ang": {"adsorbate O to surface Cu": 2.95}, "height_of_its_lowest_O_over_the_outermost_Cu_ang": 2.94, "largest_move_in_the_slab_but_for_H_ang": {"Cu": 0.01}, "shortest_distance_to_its_periodic_images_ang": 6.97}, "parts_of_the_energy_eV": {"straining_the_slab": 0.0, "straining_the_adsorbate": 0.01, "joining_the_two_in_those_shapes": -0.6}, "rVV10's_term_within_the_whole_eV": -0.52, "bader_charges_e": {"net_on_the_adsorbate's_atoms": -0.09}, "dipole_of_the_free_adsorbate_debye": 0.0, "work_function_clean_and_covered_eV": [4.94, 4.69], "d_band_centre_of_the_clean_site_from_the_fermi_level_eV": {"Cu": -2.6}, "structure": {"about": "In Å, from the slab's nearest atom, with z along the outward normal.", "cell_ang": [[13.081, 0.0, 0.0], [-6.541, 11.329, 0.0], [0.0, 0.0, 30.0]], "adsorbate": ["Mn -2.17 1.21 4.53", "C -3.34 1.98 5.73", "O -4.08 2.45 6.46", "C -1.92 -0.19 5.70", "O -1.78 -1.07 6.41", "C -2.22 2.76 3.55", "O -2.28 3.74 2.97", "C -3.46 0.38 3.61", "O -4.30 -0.16 3.05", "C -0.78 0.56 3.53", "O 0.09 0.12 2.94", "Mn -0.06 2.58 6.02", "C 0.86 0.99 5.94", "O 1.45 0.01 5.90", "C -0.94 1.97 7.51", "O -1.48 1.60 8.45", "C 0.62 3.05 4.38", "O 1.06 3.35 3.37", "C 1.22 3.41 6.94", "O 2.05 3.94 7.53", "C -1.16 4.05 5.98", "O -1.83 4.97 5.97"], "nearest_atoms_of_the_slab": ["Cu 0.00 0.00 0.00", "Cu -2.18 3.78 0.00", "Cu -4.36 0.00 0.01", "Cu 2.18 3.78 0.00", "Cu 0.00 2.52 -0.01", "Cu 2.19 1.26 0.00", "Cu -4.36 2.52 -0.01", "Cu -4.36 5.04 0.00", "Cu -4.36 -2.52 0.00", "Cu 2.18 -1.26 0.00", "Cu -2.18 1.26 -0.01", "Cu -2.18 -1.26 -0.01"]}}, "as_the_other_functionals_relaxed_it": {"rev-vdW-DF2": {"lattice_longer_by_percent": 1.3, "distance_from_its_O_to_Cu_ang": 3.15}, "vdW-DF2": {"lattice_longer_by_percent": 5.4, "distance_from_its_O_to_Cu_ang": 3.18}}, "orbital_levels_from_the_vacuum_eV": {"about": "An empty level within 1.2 eV of the vacuum is left out.", "r²SCAN+rVV10": {"free_adsorbate": {"highest_filled": -6.49, "lowest_empty": -3.15}}}, "runs_below": "They are those on the slab with its adsorbate, and any that ran out of memory. The references' had like inputs, and are left out with their warnings. The first steps were stopped after six on purpose, which the DFT code can call a failure.", "run_times": ["relaxations with a learned potential, and not DFT (130 atoms): 58 s on one shared H100.", "search for poses with the learned potential PET-MAD-S 1.6.0 and D3 (130 atoms): 2,295 s on 16 vCPUs (AMD EPYC).", "r²SCAN+rVV10 first steps from several poses in the DFT code, 4 runs (130 atoms): 1,328 to 2,721 s each on 8 vCPUs (AMD EPYC).", "r²SCAN+rVV10 relaxation, 5 runs (130 atoms): 198 to 2,723 s each on 8 vCPUs (AMD EPYC).", "r²SCAN+rVV10 single point (130 atoms): 1,280 s on 32 vCPUs (AMD EPYC).", "r²SCAN+rVV10 single point, 3 runs (130 atoms): 422 to 711 s each on 16 vCPUs (AMD EPYC).", "rev-vdW-DF2 relaxation, 2 runs (130 atoms): 418 to 2,705 s each on 8 vCPUs (AMD EPYC, Intel Xeon).", "rev-vdW-DF2 single point, 2 runs (130 atoms): 65 to 104 s each on 32 vCPUs (AMD EPYC).", "run in the DFT code that needed more memory, 2 runs: 119 to 122 s each on 8 vCPUs (AMD EPYC).", "vdW-DF2 relaxation, 2 runs (130 atoms): 363 to 863 s each on 16 vCPUs (AMD EPYC).", "vdW-DF2 single point, 2 runs (130 atoms): 88 to 123 s each on 32 vCPUs (AMD EPYC)."]}